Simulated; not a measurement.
{"formula": "BiNiSe", "space_group": "P2_13", "property": "phonon-limited electrical resistivity", "method": {"name": "Harmonic phonons and their coupling to the electrons by linear response in r²SCAN, without spin–orbit coupling, and then the Boltzmann equation, whose result our own script scales to the converged plasma energy", "program": "dft", "known_error": "In our tests it gave 0.35 to 1.6 times the measured resistivities of 37 compounds, and typically 0.85 times."}, "notes": ["The mesh of phonons stands for a supercell 12 Å wide. The electrons' smearing of 0.4 eV, with which the phonons were calculated, can hide a weak charge-density wave. For the sums over the Fermi surface, the phonons and their coupling were interpolated onto a much denser mesh.", "The wire is a square one along an edge of the cubic cell, whose walls scatter every electron diffusely. Wires in other directions may differ: in our two tests on cubic metals, they gave up to 7% more in NiAl, and about twice as much in ReO₃.", "Spin fluctuations are left out, and if they are strong here they would add to the resistivity. Spin–orbit coupling is left out, which may matter with Bi.", "In our tests on 20 superconductors, λ in r²SCAN was typically 1.5 times the value inferred from experiment."], "caution": "Some of these results are doubtful; see the notes after them.", "structure": {"cell": {"a": 6.219}, "sites": [["Bi", "4a", 0.1149, 0.1149, 0.1149], ["Ni", "4a", 0.7676, 0.7676, 0.7676], ["Se", "4a", 0.3746, 0.3746, 0.3746]], "relaxed_in": "r²SCAN", "starting_structure": "a calculated one from the Materials Project"}, "values": {"resistivity_300K_microohm_cm": 40, "resistivity_rise_300K_percent_per_K": 0.36, "resistivity_77K_microohm_cm": 6.8, "resistivity_of_8nm_wire_along_best_of_three_axes_300K_microohm_cm": 80, "current_weighted_mean_free_path_300K_nm": 7.7, "drude_lifetime_300K_fs": 16, "electronic_thermal_conductivity_by_wiedemann_franz_300K_W_per_m_K": 18, "plasma_energy_eV": 2.7, "root_mean_square_fermi_speed_1e6_m_per_s": 0.31, "states_of_both_spins_at_fermi_level_per_eV_per_atom": 0.61, "electron_phonon_coupling_lambda": 0.3, "transport_electron_phonon_coupling": 0.31, "phonon_energy_below_which_half_of_the_transport_coupling_lies_meV": 15, "phonon_energy_below_which_half_of_the_resistivity_at_77K_lies_meV": 12}, "ground_state": {"method": "r²SCAN", "program": "dft", "energy_above_hull_meV_per_atom": 15, "magnetic_order": "none"}, "notes_on_the_results": {"notes": ["The density of states is averaged over much less than 0.1 eV, and a mean over that range differs from it.", "In μΩ cm, the resistivity is 1207 times the transport coupling, λ_tr, over the square of the plasma energy in eV, times 0.97 for how fully 300 K excites the phonons, and times 0.83 for the rest: the current favours the states that scatter least, and the bands change within kT of the Fermi level. The rise with temperature and the value at 77 K are by Ziman's formula, which at 77 K lay 10 to 80% above the full Boltzmann equation in our tests.", "The mean free path isn't scaled to the converged plasma energy, and its convergence with the mesh for the Fermi surface wasn't checked. With an eighth of the points on the mesh for the Fermi surface, the resistivity comes out within 1%, and the wire's differs by under 1%. The density of states on the mesh for the Fermi surface is 6% above the converged one, so λ is probably about as much too high. The figure that is given for the states at the Fermi level is the converged one, and not the mesh's. There were 2 runs, in which the phonons' mesh, the k-points and the Fermi surface's mesh stood for supercells of the following widths. At 12, 37 and 87 Å, the Fermi surface wasn't well resolved, and λ was 0.30. The run at 12, 37 and 124 Å gave this result. The phonons' own mesh wasn't refined."]}, "run_times": {"this_property": ["r²SCAN single point, 2 runs (12 atoms): 10 s (54 k-points) and 46 s (432 k-points) on 4 vCPUs (Intel Xeon).", "r²SCAN relaxation (12 atoms, 250 k-points, 2 steps): 5 s on 16 vCPUs (AMD EPYC).", "r²SCAN DFPT electron–phonon coupling with its ground state, Boltzmann resistivity and Eliashberg equations, 2 runs (12 atoms, 6×6×6 k-mesh, 2×2×2 q-mesh): 22 min (14×14×14 fine k- and q-mesh) and 24 min (20×20×20 fine k- and q-mesh) on 60 vCPUs (Intel Xeon).", "Together these used 46 vCPU-hours."]}}